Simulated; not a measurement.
{"formula": "BaCu6Te6S", "space_group": "P2", "property": "relaxed structure and formation energy", "method": {"name": "r²SCAN", "program": "dft", "known_error": "On compounds other than oxides and halides in our tests, it missed measured formation enthalpies by 0.06 eV per atom and volumes by 1.6% on average. Its competing phases and elements may have used any of our builds. Put on one zero, their energies agreed within 0.13 meV per atom in nine of ten, but about one magnetic run in fifty ended in another state."}, "notes": ["A learned potential took the relaxation's first steps, and DFT finished it. No distortion of lower symmetry was looked for, except any that an order of spins or orbitals brings, so the crystal may be unstable against one.", "The values with spin–orbit coupling rest on a further run, with no atom moved. All the others leave it out.", "The hull is built from a list of measured and predicted phases of these elements, in the same method. Most of those were relaxed by a learned potential and then loosely by DFT, which in a few left the potential's cell as it was.", "In our tests the cohesive energies of 22 transition metals missed by 0.4 eV per atom on average, and a compound carries its elements' errors in proportion.", "A label such as Cu1 counts that element's sites, in the structure's order.", "The formation energy is relative to bcc Ba, fcc Cu, trigonal Te and orthorhombic S₈.", "Our list of phases has no other structure of this formula, so none was compared.", "The relaxed crystal is itself among the listed phases, one from the Materials Project.", "r²SCAN puts Cu's and Ag's filled d levels too high, so such a compound's gap is typically 0.6 to 1.1 eV too narrow, and can close."], "caution": "Some of these results are doubtful; see the notes after them.", "values": {"formation_energy_eV_per_atom": -0.404, "energy_above_hull_meV_per_atom": 21, "cohesive_energy_eV_per_atom": 3.4, "band_gap_eV": 0.0, "states_at_fermi_level_per_eV_per_atom": 0.03, "unenhanced_sommerfeld_coefficient_mJ_per_K2_per_mol_of_atoms": 0.08, "density_g_per_cm3": 6.56, "volume_Å3_per_atom": 23.81, "magnetic_order": "none", "formation_energy_with_spin_orbit_eV_per_atom": -0.399, "band_gap_with_spin_orbit_eV": 0.0, "states_at_fermi_level_with_spin_orbit_per_eV_per_atom": 0.03, "dimensions_of_bonding": 3, "is_polar": true, "nearest_neighbours_Å": {"Cu–S": 2.26, "Cu–Te": 2.57, "Ba–Cu": 3.66}, "neighbours": {"Ba": "6 Cu (2 at 3.66, 2 at 3.70 and 2 at 3.76 Å) and 12 Te at 3.72 to 3.78 Å", "Cu1": "1 S at 2.42 Å, 3 Te (1 at 2.58, 1 at 2.60 and 1 at 2.66 Å), 3 Cu (1 at 2.66, 1 at 2.67 and 1 at 2.71 Å) and 1 Ba at 3.66 Å [CuSTe₃ tetrahedron, angles 107 to 113°]", "Cu2": "1 S at 2.26 Å, 3 Te (1 at 2.59 and 2 at 2.66 Å), 2 Cu at 2.66 and 2.71 Å and 1 Ba at 3.76 Å [CuSTe₃ tetrahedron; 2 more Cu at 3.62 to 3.69 Å]", "Cu3": "1 S at 2.29 Å, 3 Te (1 at 2.57, 1 at 2.60 and 1 at 2.67 Å), 1 Cu at 2.67 Å and 1 Ba at 3.70 Å [CuSTe₃ tetrahedron; 2 more Cu at 3.69 to 3.76 Å]", "Te1": "4 Cu at 2.66 Å, 1 Te at 2.82 Å and 2 Ba at 3.73 Å", "Te2": "2 Cu at 2.57 Å, 1 Te at 2.82 Å and 2 Ba at 3.72 Å", "Te3 and Te4": "3 Cu at 2.58 to 2.67 Å, 1 Te at 2.84 Å and 2 Ba at 3.72 to 3.78 Å", "S": "6 Cu (2 at 2.26, 2 at 2.29 and 2 at 2.42 Å)"}, "lowest_mixture_of_other_formulas": [{"formula": "CuTe", "space_group": "C2/m", "share_of_atoms": 0.857, "formation_energy_eV_per_atom": -0.091, "structure_is_from": "our own calculations"}, {"formula": "BaS", "space_group": "Fm-3m", "share_of_atoms": 0.143, "formation_energy_eV_per_atom": -2.428, "structure_is_from": "the Materials Project"}], "energy_above_that_mixture_meV_per_atom": 21}, "structure": {"cell": {"a": 6.897, "b": 6.919, "c": 6.986, "beta": 90.81}, "sites": [["Ba", "1a", 0, 0, 0], ["Cu", "2e", 0.2928, 0.3095, 0.6936], ["Cu", "2e", 0.315, 0.3144, 0.3132], ["Cu", "2e", 0.3113, 0.6949, 0.6967], ["Te", "1c", 0.5, 0.206, 0], ["Te", "1c", 0.5, 0.798, 0], ["Te", "2e", 0.0079, 0.5026, 0.2035], ["Te", "2e", 0.206, 0.9989, 0.5015], ["S", "1d", 0.5, 0.5106, 0.5]], "relaxed_in": "r²SCAN", "before_relaxation": {"source": "a calculated one from the Materials Project", "space_group": "P2", "cell": {"a": 6.931, "b": 6.958, "c": 7.023, "beta": 90.76}, "sites": [["Ba", "1a", 0, 0, 0], ["Cu", "2e", 0.2968, 0.3068, 0.6945], ["Cu", "2e", 0.3104, 0.3126, 0.3115], ["Cu", "2e", 0.3103, 0.6951, 0.6952], ["Te", "1c", 0.5, 0.202, 0], ["Te", "1c", 0.5, 0.796, 0], ["Te", "2e", 0.0054, 0.501, 0.2029], ["Te", "2e", 0.2051, 0.9969, 0.4993], ["S", "1d", 0.5, 0.5072, 0.5]]}}, "notes_on_the_results": {"notes": ["The states at the Fermi level are averaged over about 0.1 eV. Its bands overlap so little that this average may be what gives it most of them, so they and the Sommerfeld coefficient are only rough.", "Through its 12 Te, Ba shares faces with 6 Cu, edges with 6 Ba, and corners with 18 Cu. Through its 3 Te and 1 S, Cu1 shares a face with 1 Ba, edges with 3 Cu, and corners with 3 Ba and 6 Cu (Cu–S/Te–Cu 108 to 177°). Through its 3 Te and 1 S, Cu2 shares a face with 1 Ba, edges with 2 Cu, and corners with 3 Ba and 8 Cu (Cu–S/Te–Cu 106 to 148°). Through its 3 Te and 1 S, Cu3 shares a face with 1 Ba, an edge with 1 Cu, and corners with 3 Ba and 8 Cu (Cu–S/Te–Cu 108 to 177°).", "The CuTe in the mixture lies 12 meV per atom below a measured form, which is in space group Pmmn (COD 1526237).", "No lower state came from starting with parallel spins.", "It has no gap, as the valence and conduction bands overlap, by at least 0.04 eV.", "With spin–orbit coupling it has no gap, as the valence and conduction bands overlap by at least 0.03 eV. Without it there is none, as they overlap by at least 0.04 eV. The two overlaps come from different k-points, so a change in them needn't all be the coupling's."]}, "run_times": {"relaxation_and_ground_state": ["The learned potential PET-MAD, first guess at the structure, which DFT may not use (14 atoms): 12 s on 4 vCPUs (AMD EPYC).", "r²SCAN single point, 2 runs (14 atoms): 33 s (96 k-points, light settings) and 42 s (36 k-points, spin-polarised) on 4 vCPUs (AMD EPYC).", "r²SCAN single point, 4 runs (14 atoms): from 18 s (96 k-points, spin-polarised, light settings) to 26 s (250 k-points) on 16 vCPUs (AMD EPYC), summing to 84 s.", "r²SCAN relaxation (14 atoms, 126 k-points, 6 steps): 40 s on 16 vCPUs (AMD EPYC).", "r²SCAN single point with band energies, 3 runs (14 atoms, 128 k-points): from 21 s (bands at 37 k-points) to 48 s (bands at 207 k-points) on 16 vCPUs (AMD EPYC), summing to 91 s.", "r²SCAN single point with density of states (14 atoms, 54 k-points, 432-point k-mesh for the density of states): 41 s on 16 vCPUs (AMD EPYC).", "r²SCAN+SOC single point with density of states (14 atoms, 54 k-points, 432-point k-mesh for the density of states): 2.0 min on 16 vCPUs (AMD EPYC).", "r²SCAN+SOC single point with band energies (14 atoms, 54 k-points, bands at 16 k-points): 36 s on 16 vCPUs (AMD EPYC).", "Together these used 1.9 vCPU-hours."]}}